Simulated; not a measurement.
{"material": "amorphous Si₅₂Al₄₈ oxide", "family": "silicate glasses and oxynitrides", "design": {"base": "Si", "second": "Al", "second_percent": 48, "third": null, "third_percent": 0, "fourth": null, "fourth_percent": 0, "nitrogen": 0}, "nominal_atomic_percent": {"Al": 17.39, "O": 63.77, "Si": 18.84}, "method": "One cell of this glass, which learned potentials quenched from the melt and DFT then relaxed. One cell's values scatter about the glass's. Springs kept the hot anions from pairing. So fast a quench leaves more disorder than a real glass has, and the composition may really crystallise or unmix. VASP then calculated the cells in r²SCAN+rVV10 at one k-point, without spin. A cell counts as relaxed if no force is over 0.15 eV/Å. A learned potential proposes how the ions follow a strain or a field, and directions in which it slides are pinned. That can leave one cell's modulus a fifth too high. The moduli are Voigt's averages, an upper bound. Neighbours are counted within 1.32 times the cation's usual distance to its three nearest anions, and their means are over the cations. The mean bond length averages each kind of bond's median. The formation energy is from the elements' crystals and molecules, whose runs had their own cutoff and k-meshes, with no correction. The electrons' responses are plain r²SCAN's. The spectrum is of independent electrons on a finer mesh, with the empty bands raised by HSE06's shift. Tauc's line is fitted where α is 30,000 to 200,000 per cm, and no gap is given where it ends well below the cells' lowest transitions. The index is at 633 nm, from ε∞ in a finite field, with that spectrum's dispersion.", "check_against_measurements": {"summary": "Against measurements on dense films and bulk glasses of oxides and oxynitrides, this method's mean error, and its root-mean-square error in a change, were: density 1% low and 5% (45 cases); Young's modulus 18% low and 21% (29 cases); index 1% high and 3% (34 cases); dielectric constant κ 3% low and 37% (76 cases); Tauc gap 13% low and 23% (31 cases, and 1 with no value). Over amorphous materials of all sorts, they were 1% high and 2% for 50 bond lengths, and 1% high and 13% for 53 coordination numbers. No formation energy or thermal conductivity was compared.", "properties": {"density": {"bar": "met", "least_change_taken_as_resolved": "12%"}, "Young's modulus": {"bar": "missed, with an error in a change of 21% (23% among films), against a bar of 11% and 64% for predicting no change", "least_change_taken_as_resolved": "26%"}, "refractive index": {"bar": "missed, with an error in a change of 4.1% among films, against a bar of 3.5% and 19% for predicting no change", "least_change_taken_as_resolved": "7%"}, "dielectric constant κ": {"bar": "missed, with an error in a change of 37% (45% among films), against a bar of 15% and 90% for predicting no change", "least_change_taken_as_resolved": "57%"}, "Tauc gap": {"bar": "missed, with an error in a change of 23%, against a bar of 9% and 39% for predicting no change", "least_change_taken_as_resolved": "26%"}, "mean bond length": {"bar": "missed, with an error in a change of 2.7% among films, against a bar of 2% and 22% for predicting no change", "least_change_taken_as_resolved": "4%"}, "mean coordination number": {"bar": "missed, with an error in a change of 13% (15% among films), against a bar of 10% and 69% for predicting no change", "least_change_taken_as_resolved": "17%"}}}, "atoms_in_the_cell": {"Al": 18, "O": 65, "Si": 19}, "density_g_per_cm3": 2.541, "youngs_modulus_gpa": 85.204, "mean_coordination": 4.216, "mean_bond_length_angstrom": 1.709, "formation_energy_ev_per_atom": -3.036, "bulk_modulus_gpa": 51.758, "shear_modulus_gpa": 34.759, "failures": [], "structure_from_the_learned_potential": {"cubic_cell_side_angstrom": 11.073, "positions_angstrom": {"Al": [[10.499, 8.018, 2.756], [0.67, 5.471, 6.585], [6.882, 2.44, 9.78], [7.257, 8.568, 7.895], [7.469, 1.306, 1.074], [7.506, 8.117, 4.664], [9.28, 3.556, 10.543], [1.994, 9.218, 7.572], [2.87, 0.197, 0.03], [2.406, 9.344, 2.394], [10.376, 4.729, 1.745], [10.808, 7.027, 8.588], [6.916, 5.002, 8.458], [0.004, 10.558, 0.866], [2.813, 6.254, 7.94], [3.073, 5.578, 4.795], [0.477, 2.207, 10.764], [6.361, 10.225, 2.379]], "O": [[2.479, 10.849, 7.965], [6.72, 9.681, 4.439], [7.252, 0.598, 6.111], [10.899, 6.047, 2.881], [8.819, 9.054, 8.496], [1.093, 8.436, 3.326], [10.96, 3.75, 0.399], [7.977, 4.065, 9.485], [5.432, 0.51, 2.923], [3.041, 7.28, 4.589], [3.456, 2.415, 8.185], [8.155, 2.678, 4.851], [10.486, 9.971, 2.429], [5.793, 3.556, 8.742], [3.321, 8.038, 1.786], [2.375, 4.386, 3.69], [4.719, 0.064, 5.409], [2.479, 5.353, 6.402], [6.638, 6.828, 8.794], [3.038, 7.928, 7.987], [4.235, 10.571, 10.312], [9.796, 6.641, 9.878], [10.005, 6.239, 7.209], [3.043, 10.55, 3.439], [3.659, 2.058, 4.136], [3.916, 5.161, 8.637], [1.461, 9.061, 5.917], [9.452, 1.877, 6.855], [10.268, 9.814, 10.619], [7.958, 7.712, 6.379], [1.001, 1.929, 7.497], [6.124, 9.49, 6.987], [4.967, 7.278, 10.988], [1.079, 5.948, 8.298], [0.509, 6.697, 5.175], [7.551, 7.285, 0.114], [8.994, 5.138, 0.715], [11.013, 1.168, 0.884], [3.486, 1.417, 1.074], [7.565, 5.13, 6.877], [8.367, 2.0, 10.769], [6.369, 9.154, 9.619], [9.404, 0.25, 4.638], [8.047, 10.835, 2.389], [10.461, 2.61, 9.333], [3.83, 3.457, 10.569], [6.53, 10.886, 0.57], [6.373, 0.812, 9.237], [7.076, 4.524, 3.29], [11.01, 4.332, 5.484], [9.059, 8.669, 3.823], [6.009, 2.39, 0.356], [10.457, 0.101, 8.4], [4.435, 3.558, 2.087], [1.769, 10.163, 0.913], [9.735, 4.052, 3.273], [5.883, 8.63, 2.032], [6.433, 6.814, 4.391], [9.87, 7.607, 1.229], [5.166, 6.119, 2.227], [8.105, 2.38, 2.238], [9.05, 6.021, 4.803], [1.855, 1.307, 9.965], [0.322, 8.726, 8.469], [4.686, 4.725, 4.38]], "Si": [[9.205, 10.322, 3.377], [8.197, 3.386, 3.42], [10.156, 9.731, 9.043], [4.449, 2.648, 0.761], [4.162, 3.641, 8.996], [9.052, 6.727, 0.2], [4.803, 7.55, 1.543], [10.469, 5.319, 4.335], [8.583, 1.324, 5.601], [5.825, 10.69, 10.158], [6.155, 10.515, 5.775], [3.713, 3.523, 3.51], [4.169, 0.505, 3.927], [5.907, 5.585, 3.549], [2.271, 1.306, 8.307], [6.316, 7.609, 10.224], [10.555, 1.645, 7.987], [8.621, 6.195, 6.364], [1.587, 7.92, 4.833]]}}, "structure_relaxed_by_dft": {"cubic_cell_side_angstrom": 11.041, "positions_angstrom": {"Al": [[10.463, 7.99, 2.765], [0.681, 5.435, 6.589], [6.886, 2.422, 9.739], [7.228, 8.534, 7.873], [7.473, 1.286, 1.062], [7.486, 8.098, 4.658], [9.265, 3.553, 10.513], [1.976, 9.193, 7.567], [2.854, 0.187, 0.01], [2.374, 9.317, 2.374], [10.374, 4.718, 1.743], [10.789, 6.998, 8.587], [6.89, 4.975, 8.428], [11.04, 10.539, 0.863], [2.822, 6.239, 7.935], [3.074, 5.573, 4.789], [0.506, 2.226, 10.735], [6.339, 10.194, 2.375]], "O": [[2.477, 10.821, 7.924], [6.694, 9.658, 4.417], [7.207, 0.601, 6.095], [10.892, 6.034, 2.874], [8.787, 9.033, 8.46], [1.085, 8.412, 3.327], [10.963, 3.76, 0.397], [7.958, 4.06, 9.464], [5.412, 0.513, 2.919], [3.053, 7.276, 4.585], [3.45, 2.416, 8.131], [8.105, 2.686, 4.834], [10.464, 9.955, 2.431], [5.79, 3.519, 8.703], [3.279, 8.002, 1.775], [2.366, 4.402, 3.671], [4.676, 0.054, 5.396], [2.49, 5.335, 6.397], [6.611, 6.801, 8.749], [3.031, 7.913, 7.973], [4.222, 10.526, 10.272], [9.765, 6.623, 9.869], [9.992, 6.224, 7.199], [3.012, 10.521, 3.415], [3.627, 2.057, 4.127], [3.945, 5.157, 8.617], [1.439, 9.044, 5.914], [9.395, 1.891, 6.854], [10.212, 9.793, 10.601], [7.934, 7.689, 6.364], [0.992, 1.935, 7.449], [6.09, 9.45, 6.969], [4.916, 7.247, 10.939], [1.092, 5.916, 8.301], [0.532, 6.66, 5.171], [7.49, 7.213, 0.116], [8.969, 5.103, 0.73], [11.014, 1.18, 0.886], [3.471, 1.398, 1.063], [7.554, 5.101, 6.853], [8.367, 1.981, 10.724], [6.354, 9.113, 9.591], [9.373, 0.273, 4.636], [8.025, 10.806, 2.378], [10.45, 2.626, 9.306], [3.819, 3.436, 10.527], [6.514, 10.844, 0.567], [6.372, 0.796, 9.195], [7.067, 4.526, 3.25], [10.981, 4.305, 5.485], [9.037, 8.656, 3.833], [6.004, 2.369, 0.345], [10.431, 0.109, 8.379], [4.423, 3.544, 2.075], [1.754, 10.122, 0.887], [9.721, 4.041, 3.269], [5.844, 8.608, 2.007], [6.406, 6.804, 4.379], [9.787, 7.589, 1.259], [5.138, 6.096, 2.214], [8.099, 2.367, 2.223], [9.037, 6.016, 4.787], [1.856, 1.309, 9.918], [0.327, 8.701, 8.468], [4.68, 4.707, 4.373]], "Si": [[9.183, 10.307, 3.377], [8.181, 3.381, 3.398], [10.119, 9.708, 9.02], [4.443, 2.625, 0.752], [4.165, 3.625, 8.957], [9.004, 6.695, 0.215], [4.764, 7.522, 1.528], [10.457, 5.303, 4.331], [8.537, 1.338, 5.593], [5.815, 10.649, 10.121], [6.116, 10.479, 5.759], [3.695, 3.519, 3.493], [4.138, 0.507, 3.913], [5.891, 5.571, 3.534], [2.264, 1.31, 8.258], [6.273, 7.569, 10.183], [10.519, 1.654, 7.963], [8.606, 6.177, 6.351], [1.59, 7.905, 4.829]]}}, "run_times": ["melt and quench on the learned potential PET-MAD-S 1.6 (with VASP's single points, to correct its pressure), 2 runs (102 atoms): 4,038 to 8,726 s each on 4 vCPUs (AMD EPYC, Intel Xeon).", "r²SCAN+rVV10 relaxation in VASP, 6 runs (97 to 102 atoms): 244 to 428 s each on 16 vCPUs (AMD EPYC, Intel Xeon).", "r²SCAN response to a field in VASP, 4 runs (97 to 102 atoms): 554 to 1,628 s each on 16 vCPUs (AMD EPYC, Intel Xeon).", "r²SCAN+rVV10 force constants in VASP, 4 runs (97 to 102 atoms): 451 to 645 s each on 16 vCPUs (AMD EPYC, Intel Xeon).", "r²SCAN+rVV10 elastic constants in VASP, with no result: 1,181 s on 16 vCPUs (AMD EPYC).", "HSE06 levels in VASP, 4 runs (97 to 102 atoms): 114 to 128 s each on 16 vCPUs (AMD EPYC, Intel Xeon).", "r²SCAN optical spectrum in VASP, 4 runs (97 to 102 atoms): 387 to 693 s each on 16 vCPUs (AMD EPYC, Intel Xeon).", "melt and quench on the learned potential PET-MAD-S 1.6, 4 runs (97 to 102 atoms): 3,425 to 6,563 s each on 4 vCPUs (AMD EPYC, Intel Xeon).", "r²SCAN response to a field in VASP (again, by damped steps, as the Born charges had missed their sum rule), 3 runs (97 to 102 atoms): 1,626 to 2,547 s each on 16 vCPUs (AMD EPYC).", "r²SCAN+rVV10 elastic constants in VASP, 5 runs (97 to 102 atoms): 602 to 1,305 s each on 16 vCPUs (AMD EPYC, Intel Xeon)."]}